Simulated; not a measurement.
{"formula": "Rh2TiSn", "space_group": "I4/mmm", "property": "relaxed structure and ground state", "method": {"name": "HSEsol", "program": "dft", "in_general": "The crystal is relaxed with density functional theory in a plane-wave PAW code, using HSEsol, a hybrid of PBEsol with a quarter of exact exchange at short range, with spin. DFT starts from a learned potential's guess (PET-MAD or PET-OMat) where that lies near the starting structure, and from the starting structure too where the guess goes far. A few collinear magnetic orders are tried wherever a moment survives, and the relaxation keeps the starting symmetry unless such an order lowers it. All this is at 0 K, for perfectly ordered crystals, without zero-point energy, spin–orbit coupling, a Hubbard U or long-range dispersion forces. Here r²SCAN relaxes each crystal first and searches its magnetic orders. HSEsol then relaxes it again on a coarser k-mesh, and its energy is corrected to the usual mesh by the change that r²SCAN shows between the two. In HSE06, where we tested it, that leaves an error of about 2 meV per atom in an insulator, and up to 20 in a metal. Where both functionals give a crystal no moments and a gap of over 0.15 eV, and r²SCAN shows that the coarser mesh displaces its structure, that is corrected in the same way.", "caveats": ["HSEsol keeps HSE06's screening length, which HSE06's authors chose partly by its agreement with 13 solids' measured band gaps."]}, "notes": ["HSEsol began from r²SCAN's result, and ran on a coarser k-mesh. Its energy is corrected to the usual mesh by the change that r²SCAN shows between the two, which in a metal leaves it uncertain by 5 to 20 meV per atom."], "values": {"volume_Å3_per_atom": 14.97, "density_g_per_cm3": 10.33, "formation_energy_eV_per_atom": -1.002, "band_gap_eV": 0.0, "magnetic_order": "none"}, "structure": {"cell": {"a": 4.071, "c": 7.224}, "sites": [["Rh", "4d", 0, 0.5, 0.25], ["Ti", "2a", 0, 0, 0], ["Sn", "2b", 0, 0, 0.5]], "relaxed_in": "HSEsol", "starting_structure": "a calculated one from the Open Quantum Materials Database", "before_relaxation": {"space_group": "I4/mmm", "cell": {"a": 4.146, "c": 7.364}, "sites": [["Rh", "4d", 0, 0.5, 0.25], ["Ti", "2a", 0, 0, 0], ["Sn", "2b", 0, 0, 0.5]]}}, "notes_on_the_results": {"notes": ["Relaxed Rh₂TiSn: space group I4/mmm, 4 atoms in the primitive cell, 14.97 Å³ per atom, 10.33 g/cm³", "Neighbours: Rh has 4 Ti at 2.72 Å, 4 Sn at 2.72 Å and 4 Rh at 2.88 Å [cuboctahedron]. Ti has 8 Rh at 2.72 Å and 4 Sn at 2.88 Å [cuboctahedron]. Sn has 8 Rh at 2.72 Å and 4 Ti at 2.88 Å [cuboctahedron].", "Formation energy: −1.002 eV per atom, from fcc Rh (space group Fm-3m), ω-Ti (space group P6/mmm, ferrimagnetic in the lowest state that our search found in HSEsol, unlike the real metal; HSEsol puts this form 27 meV per atom lower than hcp Ti) and grey Sn (space group Fd-3m).", "Magnetism: no moments. No lower state with moments came from a search in r²SCAN, or from a start with high spins in HSEsol.", "r²SCAN had relaxed the crystal to 15.51 Å³ per atom.", "Band gap (HSEsol): none, so it is a metal."]}, "run_times": {"this_calculation": ["The learned potential PET-MAD, first guess at the structure, which DFT may not use (4 atoms): 10 s on 4 vCPUs (Intel Xeon).", "r²SCAN single point, 10 runs: from 5 s (4 atoms, 432 k-points) to 20 s (8 atoms, 300 k-points, spin-polarised, light settings) on 4 vCPUs (Intel Xeon), summing to 97 s.", "r²SCAN relaxation (4 atoms, 600 k-points, 6 steps): 10 s on 4 vCPUs (Intel Xeon).", "r²SCAN relaxation (4 atoms, 3,456 k-points, 5 steps): 8 s on 16 vCPUs (AMD EPYC).", "HSEsol single point, 3 runs (4 atoms, 432 k-points): from 32 s to 1.8 min (spin-polarised) on 16 vCPUs (AMD EPYC), summing to 3.3 min.", "HSEsol relaxation (4 atoms, 432 k-points, 5 steps): 12 min on 16 vCPUs (Intel Xeon).", "Together these used 4.4 vCPU-hours."]}}